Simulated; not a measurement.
{"series": "Responses to fields and strains: GaN with 8 X on cation sites and 8 Zr on cation sites, in a cell of 48 formula units, as a film at -2% strain", "what_changes": "the element X", "about": "These values are gathered from the members' own records, and the series may have further members that aren't given here. A pair of members is compared in the methods that have both. The methods disagree on it if two put it in opposite orders, each by more than any stated margin, and it's otherwise too close to tell if one is within that margin. Signs are counted likewise. A percentage is null where the mean size is within the margin. Agreement between methods doesn't show that they're right.", "quantities": [{"quantity": "the wurtzite phase's static permittivity along c", "methods_and_checks": ["DFT, for one domain at 0 K, from structures that the learned potential PET-MAD proposed. Each functional has its own relaxations. Against measurements, the static permittivity of stress-free cells in r²SCAN+rVV10 had errors of +0 to +1% (2 values) in GaN."], "members": [{"member": "Mg", "r²SCAN+rVV10": 12.44, "r²SCAN": 12.44, "PBEsol": 13.14, "LDA": 12.93}, {"member": "Ca", "r²SCAN+rVV10": 13.24, "r²SCAN": 13.41, "PBEsol": 14.01, "LDA": 13.53}, {"member": "Zn", "r²SCAN+rVV10": 13.44, "r²SCAN": 13.44, "PBEsol": 14.21, "LDA": 14.04}], "agreement": {"margin": 0.05, "all methods": {"on_each_member's_sign": {"agree": 3, "disagree": 0}, "on_each_pair's_order": {"agree": 2, "disagree": 0, "too_close_to_tell": 1}}, "r²SCAN against r²SCAN+rVV10": {"on_each_member's_sign": {"agree": 3, "disagree": 0}, "on_each_pair's_order": {"agree": 2, "disagree": 0, "too_close_to_tell": 1}, "mean_difference": 0.0567, "mean_absolute_difference_as_percent_of_the_mean_size": 0.4, "mean_absolute_difference_in_changes_between_members_as_percent_of_their_mean_size": 17.0}, "PBEsol against r²SCAN+rVV10": {"on_each_member's_sign": {"agree": 3, "disagree": 0}, "on_each_pair's_order": {"agree": 3, "disagree": 0}, "mean_difference": 0.747, "mean_absolute_difference_as_percent_of_the_mean_size": 5.7, "mean_absolute_difference_in_changes_between_members_as_percent_of_their_mean_size": 7.0}, "LDA against r²SCAN+rVV10": {"on_each_member's_sign": {"agree": 3, "disagree": 0}, "on_each_pair's_order": {"agree": 3, "disagree": 0}, "mean_difference": 0.46, "mean_absolute_difference_as_percent_of_the_mean_size": 3.5, "mean_absolute_difference_in_changes_between_members_as_percent_of_their_mean_size": 31.0}}}, {"quantity": "the wurtzite phase's e33, in C/m²", "methods_and_checks": ["DFT, for one domain at 0 K, from structures that the learned potential PET-MAD proposed. Each functional has its own relaxations. This quantity wasn't checked against measurements in GaN."], "members": [{"member": "Mg", "r²SCAN+rVV10": 1.26, "r²SCAN": 1.15, "PBEsol": 1.19, "LDA": 1.37}, {"member": "Ca", "r²SCAN+rVV10": 0.93, "r²SCAN": 0.83, "PBEsol": 0.89, "LDA": 0.99}, {"member": "Zn", "r²SCAN+rVV10": 1.22, "r²SCAN": 1.09, "PBEsol": 1.17, "LDA": 1.38}], "agreement": {"margin": 0.015, "all methods": {"on_each_member's_sign": {"agree": 3, "disagree": 0}, "on_each_pair's_order": {"agree": 2, "disagree": 0, "too_close_to_tell": 1}}, "r²SCAN against r²SCAN+rVV10": {"on_each_member's_sign": {"agree": 3, "disagree": 0}, "on_each_pair's_order": {"agree": 3, "disagree": 0}, "mean_difference": -0.113, "mean_absolute_difference_as_percent_of_the_mean_size": 10.0, "mean_absolute_difference_in_changes_between_members_as_percent_of_their_mean_size": 9.1}, "PBEsol against r²SCAN+rVV10": {"on_each_member's_sign": {"agree": 3, "disagree": 0}, "on_each_pair's_order": {"agree": 3, "disagree": 0}, "mean_difference": -0.0533, "mean_absolute_difference_as_percent_of_the_mean_size": 4.7, "mean_absolute_difference_in_changes_between_members_as_percent_of_their_mean_size": 9.1}, "LDA against r²SCAN+rVV10": {"on_each_member's_sign": {"agree": 3, "disagree": 0}, "on_each_pair's_order": {"agree": 2, "disagree": 0, "too_close_to_tell": 1}, "mean_difference": 0.11, "mean_absolute_difference_as_percent_of_the_mean_size": 9.7, "mean_absolute_difference_in_changes_between_members_as_percent_of_their_mean_size": 30.3}}}, {"quantity": "the wurtzite phase's d33 with its plane clamped, in pm/V", "methods_and_checks": ["DFT, for one domain at 0 K, from structures that the learned potential PET-MAD proposed. Each functional has its own relaxations. This quantity wasn't checked against measurements in GaN."], "members": [{"member": "Mg", "r²SCAN+rVV10": 4.35, "r²SCAN": 3.97, "PBEsol": 4.35, "LDA": 4.78}, {"member": "Ca", "r²SCAN+rVV10": 3.6, "r²SCAN": 3.27, "PBEsol": 3.63, "LDA": 3.8}, {"member": "Zn", "r²SCAN+rVV10": 3.93, "r²SCAN": 3.52, "PBEsol": 3.99, "LDA": 4.45}], "agreement": {"margin": 0.05, "all methods": {"on_each_member's_sign": {"agree": 3, "disagree": 0}, "on_each_pair's_order": {"agree": 3, "disagree": 0}}, "r²SCAN against r²SCAN+rVV10": {"on_each_member's_sign": {"agree": 3, "disagree": 0}, "on_each_pair's_order": {"agree": 3, "disagree": 0}, "mean_difference": -0.373, "mean_absolute_difference_as_percent_of_the_mean_size": 9.4, "mean_absolute_difference_in_changes_between_members_as_percent_of_their_mean_size": 10.7}, "PBEsol against r²SCAN+rVV10": {"on_each_member's_sign": {"agree": 3, "disagree": 0}, "on_each_pair's_order": {"agree": 3, "disagree": 0}, "mean_difference": 0.03, "mean_absolute_difference_as_percent_of_the_mean_size": 0.8, "mean_absolute_difference_in_changes_between_members_as_percent_of_their_mean_size": 8.0}, "LDA against r²SCAN+rVV10": {"on_each_member's_sign": {"agree": 3, "disagree": 0}, "on_each_pair's_order": {"agree": 3, "disagree": 0}, "mean_difference": 0.383, "mean_absolute_difference_as_percent_of_the_mean_size": 9.7, "mean_absolute_difference_in_changes_between_members_as_percent_of_their_mean_size": 42.7}}}, {"quantity": "the wurtzite phase's thickness coupling kt², in %", "methods_and_checks": ["DFT, for one domain at 0 K, from structures that the learned potential PET-MAD proposed. Each functional has its own relaxations. This quantity wasn't checked against measurements in GaN."], "members": [{"member": "Mg", "r²SCAN+rVV10": 4.7, "r²SCAN": 4.0, "PBEsol": 4.3, "LDA": 5.4}, {"member": "Ca", "r²SCAN+rVV10": 2.8, "r²SCAN": 2.2, "PBEsol": 2.5, "LDA": 3.0}, {"member": "Zn", "r²SCAN+rVV10": 3.9, "r²SCAN": 3.1, "PBEsol": 3.6, "LDA": 4.7}], "agreement": {"margin": 0.15, "all methods": {"on_each_member's_sign": {"agree": 3, "disagree": 0}, "on_each_pair's_order": {"agree": 3, "disagree": 0}}, "r²SCAN against r²SCAN+rVV10": {"on_each_member's_sign": {"agree": 3, "disagree": 0}, "on_each_pair's_order": {"agree": 3, "disagree": 0}, "mean_difference": -0.7, "mean_absolute_difference_as_percent_of_the_mean_size": 18.4, "mean_absolute_difference_in_changes_between_members_as_percent_of_their_mean_size": 10.5}, "PBEsol against r²SCAN+rVV10": {"on_each_member's_sign": {"agree": 3, "disagree": 0}, "on_each_pair's_order": {"agree": 3, "disagree": 0}, "mean_difference": -0.333, "mean_absolute_difference_as_percent_of_the_mean_size": 8.8, "mean_absolute_difference_in_changes_between_members_as_percent_of_their_mean_size": 5.3}, "LDA against r²SCAN+rVV10": {"on_each_member's_sign": {"agree": 3, "disagree": 0}, "on_each_pair's_order": {"agree": 3, "disagree": 0}, "mean_difference": 0.567, "mean_absolute_difference_as_percent_of_the_mean_size": 14.9, "mean_absolute_difference_in_changes_between_members_as_percent_of_their_mean_size": 31.6}}}, {"quantity": "the wurtzite phase's C33, in GPa", "methods_and_checks": ["DFT, for one domain at 0 K, from structures that the learned potential PET-MAD proposed. Each functional has its own relaxations. Against measurements, the stiffness of stress-free cells in r²SCAN+rVV10 had errors of −2 to +5% (5 values) in GaN."], "members": [{"member": "Mg", "r²SCAN+rVV10": 290.0, "r²SCAN": 289.0, "PBEsol": 274.0, "LDA": 287.0}, {"member": "Ca", "r²SCAN+rVV10": 257.0, "r²SCAN": 255.0, "PBEsol": 245.0, "LDA": 260.0}, {"member": "Zn", "r²SCAN+rVV10": 310.0, "r²SCAN": 309.0, "PBEsol": 294.0, "LDA": 310.0}], "agreement": {"margin": 1.5, "all methods": {"on_each_member's_sign": {"agree": 3, "disagree": 0}, "on_each_pair's_order": {"agree": 3, "disagree": 0}}, "r²SCAN against r²SCAN+rVV10": {"on_each_member's_sign": {"agree": 3, "disagree": 0}, "on_each_pair's_order": {"agree": 3, "disagree": 0}, "mean_difference": -1.33, "mean_absolute_difference_as_percent_of_the_mean_size": 0.5, "mean_absolute_difference_in_changes_between_members_as_percent_of_their_mean_size": 1.9}, "PBEsol against r²SCAN+rVV10": {"on_each_member's_sign": {"agree": 3, "disagree": 0}, "on_each_pair's_order": {"agree": 3, "disagree": 0}, "mean_difference": -14.7, "mean_absolute_difference_as_percent_of_the_mean_size": 5.1, "mean_absolute_difference_in_changes_between_members_as_percent_of_their_mean_size": 7.5}, "LDA against r²SCAN+rVV10": {"on_each_member's_sign": {"agree": 3, "disagree": 0}, "on_each_pair's_order": {"agree": 3, "disagree": 0}, "mean_difference": 0.0, "mean_absolute_difference_as_percent_of_the_mean_size": 0.7, "mean_absolute_difference_in_changes_between_members_as_percent_of_their_mean_size": 11.3}}}]}